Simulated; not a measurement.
{"fragment": "SiCl2CH3", "formula": "SiCH3Cl2", "face": "Ti₅Si₃(0001)", "about": "Part of a network of reactions for the thermal atomic layer deposition of Ti5Si3 on itself. The slab was cut from the crystal at rev-vdW-DF2's lattice (a = 7.444, c = 5.105 Å), and is 7.7 Å thick, with its lowest 53% of atoms held and Si and Ti outermost. In rev-vdW-DF2 it had the lowest surface energy of 13 endings of 3 low-index faces that aren't polar, each in its smallest cell, at chemical potentials midway between those of the film's equilibria with its two neighbouring solids. It's a magnet in rev-vdW-DF2, with up to 0.3 μB on an atom, and the learned potentials that proposed its structures take no spin. In rev-vdW-DF2's tests of this slab with Cl, CO and an adatom, a finer k-mesh than the energies' moved an energy of adsorption by up to 0.005 eV (0.2%), and more held layers by 0.08 eV (3.8%), where the percentages are of those energies' mean size. The moments lie in the slab's held underside, and the calculated crystal has none. They vary by a few μB a cell with the method and the k-mesh, at little cost in energy. r²SCAN+rVV10 would make the clean slab a stronger magnet, and 10 meV an atom lower than without spin, but that state isn't used.", "method": "Plane-wave PAW DFT. rev-vdW-DF2 made the structures and vibrations, from starts that learned potentials proposed, and r²SCAN+rVV10, optB88-vdW and RPBE are single points on those structures. optB88-vdW is close kin to rev-vdW-DF2, so their agreement shows little, and RPBE has no dispersion, so it binds large fragments too weakly. A star marks what is adsorbed. Each fragment is alone in its cell on a clean face, where a film that grows is crowded and rough. Energies are electronic, with no zero-point energy unless they say so. The slab is Ti54Si36, with its lowest 48 atoms held, in a cell of 1.44 nm² by 25 Å, with a dipole correction. Its k-mesh is 2×2 shifted for structures and 3×3 shifted for energies, which are extrapolated from a Gaussian smearing of 0.2 eV. Each energy had a search for lower electronic states. rev-vdW-DF2's also tested for a magnet, and the other methods have spin only where it found one. Free molecules and solids were relaxed in rev-vdW-DF2 too, in cells and meshes of their own, and each method has one cutoff for them and the slab. Atoms count as bonded within 1.22 times the sum of their covalent radii plus 0.1 Å, and hollows of different stacking aren't told apart. Wavenumbers are with the slab held still, so by the reduced mass the stretch of a bond to one of its atoms is too low, by up to about half where that atom is much the lighter.", "search": "The learned potential PET-MAD relaxed 112 starts, which were made by docking it at random sites. It then tried 64 changes to the lowest. Another learned potential relaxed 144 more starts. DFT relaxed 3 of the proposed structures.", "known_errors": ["Against 9 binding energies of H, O and small molecules on Ru, Rh and Ir, derived from measurements, the mean absolute error was 0.33 eV (29% of the mean size) in rev-vdW-DF2, 0.49 (43%) in r²SCAN+rVV10, 0.33 (29%) in optB88-vdW and 0.29 (25%) in RPBE. In rev-vdW-DF2, all of them were too strong. RPBE's error is mostly that of NH₃ and two alkanes, which it binds too weakly or not at all. In rev-vdW-DF2, 7 differences between them of over 0.2 eV (0.61 on average) were 25% off, and 100% had the right sign. So rev-vdW-DF2 missed our pass mark (0.2 eV and 25%, with differences under 50% off and 85% right in sign). Trends between faces are barely tested. No measured case had a halogen, a precursor or a large ligand, or was on Mo or a compound.", "A random 75 early fragments were searched again, about three times as hard and from another seed. In rev-vdW-DF2 that found a state over 0.1 eV lower (3% of a mean formation energy) in 6 of them, by at most 0.8 eV. The larger ones among them had had about 50 to 65 starts on PET-MAD, where later ones have 112."], "first_starts_that_became_something_else_on_PET-MAD": {"SiClCH3* + Cl*": 18, "SiCH3* + 2 Cl*": 7}, "formation_energy_eV": {"reaction": "CH4(g) + SiH4(g) + 2 HCl(g) → SiCl2CH3* + 3.5 H2(g)", "rev-vdW-DF2": -4.01, "r²SCAN+rVV10": -4.15, "optB88-vdW": -3.99, "RPBE": -2.49, "range": "1.66 eV, 45% of their mean size (0.16 eV without RPBE)", "signs": "agree"}, "in_rev-vdW-DF2": {"bonded": "Si to 3 Ti; Cl to 1 Ti (×2)", "bonds_to_the_slab_Å": {"Si5–Ti(s)": [2.56, 2.63, 2.63], "Cl6–Ti(s)": [2.59], "Cl7–Ti(s)": [2.59]}, "own_bonds_Å": {"C1–H2": 1.1, "C1–H3": 1.12, "C1–H4": 1.1, "C1–Si5": 1.89, "Si5–Cl6": 2.18, "Si5–Cl7": 2.18}, "bader_charge_e": -0.82, "bader_charges_e": {"C1": -0.74, "H2": 0.05, "H3": -0.01, "H4": 0.05, "Si5": 1.28, "Cl6": -0.72, "Cl7": -0.72}, "work_function_eV": {"clean": 4.54, "with_it": 4.39}, "d_band_centre_of_the_bonded_atoms_when_clean_eV": 0.95, "moment_of_the_cell_μB": {"clean": 2.07, "with_it": 0.24}, "largest_move_of_a_slab_atom_Å": 0.14, "wavenumbers_cm-1": "87 89 103 155 156 157 170 183 207 271 390 395 661 750 767 1264 1338 1401 2781 2975 3041", "poses_and_their_eV_above_it_on_the_structures_mesh": [["Si to 3 Ti; Cl to 1 Ti (×2)", 0.0], ["Si to 3 Ti; Cl to 1 Ti (×2)", 0.05]], "structure_Å": "C1 0.00 0.00 2.64; H2 0.51 -0.75 3.27; H3 0.79 0.45 2.00; H4 -0.39 0.82 3.26; Si5 -1.42 -0.82 1.70; Cl6 -3.24 0.06 2.51; Cl7 -1.56 -2.84 2.51; Ti(s) -1.53 -2.76 -0.08; Ti(s) -3.16 0.06 -0.07; Ti(s) 0.09 0.05 -0.18"}, "doubts": ["Some of these results are doubtful; see the notes after them."], "notes_on_the_results": {"doubts": ["It has no spin in r²SCAN+rVV10, which would make the slab a stronger magnet. Its energy includes rev-vdW-DF2's change with spin less the clean slab's, of -0.01 eV.", "It had the program's warning on its electronic state: unconfirmed state."]}, "run_times": ["a search for a fragment's poses with the learned potential PET-MAD (97 atoms): 605 s on 16 vCPUs (AMD EPYC).", "relaxations with a learned potential, and not DFT (97 atoms): 16 s on one shared H100.", "rev-vdW-DF2 relaxation of a slab, 4 runs (90 to 97 atoms): 360 to 1,211 s each on 16 vCPUs (AMD EPYC).", "rev-vdW-DF2 single point on a slab, with a search for lower electronic states, 5 runs (90 to 97 atoms): 38 to 9,352 s each on 16 vCPUs (AMD EPYC, Intel Xeon).", "r²SCAN+rVV10 single point on a slab, with a search for lower electronic states, 2 runs (90 to 97 atoms): 190 to 334 s each on 16 vCPUs (AMD EPYC, Intel Xeon).", "optB88-vdW single point on a slab, with a search for lower electronic states, 2 runs (90 to 97 atoms): 889 to 1,744 s each on 16 vCPUs (AMD EPYC).", "RPBE single point on a slab, with a search for lower electronic states, 2 runs (90 to 97 atoms): 1,175 to 1,690 s each on 16 vCPUs (AMD EPYC).", "rev-vdW-DF2 force constants of an adsorbate by finite differences in the DFT code, 2 runs (97 atoms): 959 to 1,055 s each on 16 vCPUs (AMD EPYC)."]}